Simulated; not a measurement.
{"formula": "GaSAt", "space_group": "P2_1/c", "property": "relaxed structure and formation energy", "method": {"name": "r²SCAN+rVV10", "program": "our DFT code", "known_error": "On layered crystals in our tests, it missed measured formation enthalpies by 0.08 eV per atom and volumes by 1.9% on average."}, "notes": ["A learned potential took the relaxation's first steps, and DFT finished it. No distortion of lower symmetry was looked for, except any that an order of spins or orbitals brings, so the crystal may be unstable against one.", "The values with spin–orbit coupling rest on a further run, with no atom moved. All the others leave it out. In our tests on six compounds, our DFT code and VASP differed by 0.01 eV per atom on average in the coupling's effect on the formation energy.", "The hull is built from a list of measured and predicted phases of these elements, in the same method. Most of those were relaxed by a learned potential and then loosely by DFT, which in a few left the potential's cell as it was.", "Our list of phases has no other structure of this formula, so none was compared.", "Nearly all the compounds of At from which the hull is built are copies of like elements' compounds, so a missing competing phase is likelier than usual.", "Spin–orbit coupling, left out unless a result names it, is strong in At. In our r²SCAN tests it raised four astatides' formation energies by 0.2 eV per At atom, lowered KAtF₄'s by as much, and narrowed the astatides' gaps by up to 0.9 eV.", "Astatine has no stable isotope, so this crystal is radioactive.", "The gap in r²SCAN+rVV10 is typically 20 to 30% too narrow, by our tests.", "With spin–orbit coupling a gap in r²SCAN+rVV10 is usually too narrow, so it needn't be nearer the real one than the gap without."], "values": {"formation_energy_eV_per_atom": -0.589, "energy_above_hull_meV_per_atom": 21, "band_gap_eV": 1.85, "gap_is_direct": true, "least_direct_gap_eV": 1.85, "density_g_per_cm3": 5.74, "volume_Å3_per_atom": 30.05, "magnetic_order": "none", "formation_energy_with_spin_orbit_eV_per_atom": -0.548, "band_gap_with_spin_orbit_eV": 1.28, "least_direct_gap_with_spin_orbit_eV": 1.28, "dimensions_of_bonding": 2, "is_polar": false, "nearest_neighbours_Å": {"Ga–S": 2.32, "Ga–At": 2.61}, "neighbours": {"Ga": "3 S (1 at 2.32 and 2 at 2.35 Å) and 1 At at 2.61 Å [GaS₃At tetrahedron, angles 93 to 117°]", "S": "3 Ga (1 at 2.32 and 2 at 2.35 Å)", "At": "1 Ga at 2.61 Å"}, "shortest_distances_of_other_pairs_Å": {"Ga–Ga": 3.23}, "lowest_mixture_of_other_formulas": [{"formula": "Ga2S3", "space_group": "Cc", "share_of_atoms": 0.556, "formation_energy_eV_per_atom": -0.816, "structure_is_from": "the Materials Project"}, {"formula": "GaAt3", "space_group": "P2_1/c", "share_of_atoms": 0.444, "formation_energy_eV_per_atom": -0.352, "structure_is_by_analogy": true}], "energy_above_that_mixture_meV_per_atom": 21}, "structure": {"cell": {"a": 8.004, "b": 6.658, "c": 7.179, "beta": 109.52}, "sites": [["Ga", "4e", 0.0574, 0.196, 0.1394], ["S", "4e", 0.1118, 0.649, 0.6948], ["At", "4e", 0.353, 0.1078, 0.6999]], "relaxed_in": "r²SCAN+rVV10", "before_relaxation": {"source": "a guess, made by putting other elements into another crystal's structure, with its cell estimated from like compounds, by learned potentials and a fit to DFT's volumes", "space_group": "P2_1/c", "cell": {"a": 8.658, "b": 6.53, "c": 7.279, "beta": 110.75}, "sites": [["Ga", "4e", 0.0611, 0.1954, 0.1433], ["S", "4e", 0.098, 0.6583, 0.6939], ["At", "4e", 0.3419, 0.116, 0.7063]]}}, "notes_on_the_results": {"notes": ["Through its 3 S, Ga shares an edge with 1 Ga, and corners with 4 Ga (Ga–S–Ga 103 to 115°). That count leaves out At.", "The strongest bonds, judged by their lengths, form layers, and the shortest contact between those is At–At at 4.00 Å.", "The formation energy is relative to α-Ga, orthorhombic S₈ and solid At₂ (a calculated form, as the solid has never been made).", "The relaxed crystal is itself among the listed phases, one built by analogy with a form of GaSI.", "No moments survive from a start with parallel spins.", "The band gap is direct, at Γ."]}, "run_times": {"relaxation_and_ground_state": ["The learned potential PET-MAD, first guess at the structure, which DFT may not use (12 atoms): 17 s on 4 vCPUs (AMD EPYC).", "Our DFT code, r²SCAN+rVV10 single point, 2 runs (12 atoms): 27 s (3×3×3 k-mesh) and 86 s (24 k-points, spin-polarised) on 4 vCPUs (Intel Xeon).", "Our DFT code, r²SCAN+rVV10 relaxation, 2 runs (12 atoms): 36 s (120 k-points, 2 steps) and 5.8 min (24 k-points, 30 steps) on 16 vCPUs (Intel Xeon).", "Our DFT code, r²SCAN+rVV10 single point with band energies (12 atoms, 24 k-points, bands at 84 k-points): 31 s on 16 vCPUs (Intel Xeon).", "Our DFT code, r²SCAN+rVV10 single point with band energies (12 atoms, 24 k-points, bands at 20 k-points): 43 s on 4 vCPUs (Intel Xeon).", "Our DFT code, r²SCAN+rVV10+SOC single point with band energies, 2 runs (12 atoms, 3×3×3 k-mesh): 1.7 min (bands at 13 k-points) and 8.2 min (with a search for the band edges over many further k-points) on 16 vCPUs (Intel Xeon).", "Together these used 4.7 vCPU-hours."]}}